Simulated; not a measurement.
{"formula": "LaIrAuAl5", "space_group": "Imm2", "property": "electric field gradients and quadrupole couplings", "method": {"name": "r²SCAN", "program": "dft", "known_error": "These runs use's own PAW data, which differ from the ground state's."}, "notes": ["The gradients are for atoms at rest. Vzz is the tensor's principal value of largest size. A coupling is the size of eQVzz/h, for the isotope's tabulated quadrupole moment Q (Stone, IAEA, INDC(NDS)-0833, 2021). A site's number counts its element's sites in the structure's order.", "Spin–orbit coupling is left out, which can move the gradients at and beside Ir and Au. In our tests it moved some heavy elements' by next to nothing, and Bi's in Bi₂Se₃ by over half."], "caution": "Some of these results are doubtful; see the notes after them.", "values": {"sites": {"La": {"Vzz_1e21_V_per_m2": 16.1, "asymmetry": 0.11, "isotope": "139La", "quadrupole_coupling_size_MHz": 80.1, "highest_NQR_line_MHz": 17.1}, "Ir": {"Vzz_1e21_V_per_m2": null}, "Au": {"Vzz_1e21_V_per_m2": -3.92, "asymmetry": 0.27, "Vzz_axis": "along c (towards a neighbouring Al)", "isotope": "197Au", "quadrupole_coupling_size_MHz": 51.9, "highest_NQR_line_MHz": 26.2}, "Al1": {"Vzz_1e21_V_per_m2": -5.07, "asymmetry": 0.02, "isotope": "27Al", "quadrupole_coupling_size_MHz": 18.0, "highest_NQR_line_MHz": 5.39}, "Al2": {"Vzz_1e21_V_per_m2": 2.3, "asymmetry": 0.17, "isotope": "27Al", "quadrupole_coupling_size_MHz": 8.15, "highest_NQR_line_MHz": 2.43}, "Al3": {"Vzz_1e21_V_per_m2": -2.38, "asymmetry": 0.04, "isotope": "27Al", "quadrupole_coupling_size_MHz": 8.42, "highest_NQR_line_MHz": 2.53}}}, "structure": {"cell": {"a": 4.137, "b": 7.321, "c": 9.987}, "sites": [["La", "2a", 0, 0, 0], ["Ir", "2b", 0, 0.5, 0.2397], ["Au", "2b", 0, 0.5, 0.7565], ["Al", "2b", 0, 0.5, 0.0026], ["Al", "4d", 0, 0.1806, 0.6579], ["Al", "4d", 0, 0.1964, 0.3524]], "relaxed_in": "r²SCAN", "starting_structure": "a calculated one from the Open Quantum Materials Database"}, "ground_state": {"method": "r²SCAN", "program": "dft", "energy_above_hull_meV_per_atom": 53, "magnetic_order": "none"}, "notes_on_the_results": {"notes": ["In 10²¹ V/m², Vzz comes out as +0.72 (asymmetry 0.67) at Ir. That isn't given as a value, since it changes much with the k-points.", "By Löwdin's projections in the DFT code, Au's d orbitals hold 9.50 electrons, and dxy + dx²−y² − (dxz + dyz)/2 − dz² is +0.01, with z along the axis of Vzz. These counts move charge from anions to cations, so they compare only between sites with like neighbours, and to about 0.03 electron. A positive imbalance makes Vzz more positive, but uneven p orbitals, which aren't counted, often outweigh it.", "The gradient at Au is less sure than the known error says. Those of linear gold(I) were 11 to 38% too small, and those of square-planar gold(III) up to 1.9 mm/s off, most of all where the measured one is near zero.", "At La, Al1, Al2 and Al3, a coarser mesh of k-points may change the gradient by up to a quarter, or by 0.04 × 10²¹ V/m² where it is small."]}, "run_times": {"this_property": ["r²SCAN single point with electric field gradients (8 atoms, 2,880 k-points): 4.3 min on 4 vCPUs (Intel Xeon).", "r²SCAN single point with electric field gradients on a coarser k-mesh as a check (8 atoms, 1,215 k-points): 32 s on 4 vCPUs (Intel Xeon).", "r²SCAN single point (8 atoms, 576 k-points): 16 s on 4 vCPUs (AMD EPYC).", "Together these used 20 vCPU-minutes."]}}